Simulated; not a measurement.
{"formula": "Y4Mg3Mn2", "space_group": "P2/m", "property": "orbital make-up of the electronic states", "method": {"name": "r²SCAN, with Löwdin's projections of the states", "program": "our DFT code", "known_error": "In our tests on 61 crystals, our DFT code and VASP agreed within 0.05 eV on a centre and 1 point on a share nine times in ten, but another choice of orbitals often changes a share by 10 to 60% of itself, and typically moves a centre by 0.1 eV, or by 0.3 for an early metal's d and 0.7 for a metal's p."}, "notes": ["Our DFT code projects the states on free atoms' orbitals, made orthogonal by Löwdin's method, and our own script averages over energy, so counts and shares are approximate.", "A shell's centre is the mean energy of the middle 80% of its filled states, over all its element's atoms, and its marks are the means around their 10% and 90% points. Its count includes its share of the bonds, so a formally empty shell has one too.", "Energies are from the Fermi level, and states are counted down to −12 eV, or −17 for Y 4d. A shell may have gaps between its marks, so its centre is a mean and needn't be a level. Weight in a distant band can pull a mark far out, and the centre too.", "Densities of states are of both spins, and are converged to about 5%, except beside narrow peaks and in dips. Those at the Fermi level are averaged over about 0.1 eV, so beside a steep edge they take in its tail.", "The rest of the states lies in shells that aren't named, such as most elements' outer s, or in no orbital, as between the atoms. Most metals' empty p shells aren't projected on, so their neighbours' counts and shares take in part of that weight.", "The d shell of Y is wide enough to take in part of the neighbours' states, so its weight in the filled states and at the Fermi level can be too high.", "The remaining notes are on the crystal's structure and ground state.", "r²SCAN can give a metal moments that are too large, or that the real one lacks, and can choose the wrong order."], "caution": "The crystal's structure or ground state is in some doubt; see the notes after the results.", "structure": {"cell": {"a": 7.765, "b": 3.51, "c": 8.766, "beta": 104.45}, "sites": [["Y", "2m", 0.0534, 0, 0.7038], ["Y", "2m", 0.3872, 0, 0.1984], ["Mg", "1b", 0, 0.5, 0], ["Mg", "2n", 0.3066, 0.5, 0.5226], ["Mn", "2n", 0.3374, 0.5, 0.8979]], "relaxed_in": "r²SCAN", "starting_structure": "a calculated one from the Open Quantum Materials Database"}, "values": {"filled_shells": {"Y 4d": {"electrons_per_atom": 2.5, "centre_eV": -1.21, "lower_mark_eV": -3.1, "upper_mark_eV": -0.2}, "Mn 3d": {"electrons_per_atom": 5.5, "centre_eV": -2.91, "lower_mark_eV": -3.6, "upper_mark_eV": -1.1}}, "states_at_the_fermi_level_per_eV_per_atom": 0.82, "mean_states_per_eV_per_atom_in_ranges_from_the_fermi_level": {"−1.5 to 0 eV": 0.83, "−0.3 to 0 eV": 0.91, "0 to 0.3 eV": 0.79, "0 to 1.5 eV": 0.87}, "shares_at_the_fermi_level_percent": {"Y 4d": 62, "Mn 3d": 11, "the rest": 28}, "states_at_the_fermi_level_per_eV_per_atom_of_its_element": {"Y 4d": 1.13, "Mn 3d": 0.39}}, "ground_state": {"method": "r²SCAN", "program": "our DFT code", "energy_above_hull_meV_per_atom": 63, "magnetic_order": "antiferromagnetic", "kind_of_order_is_decided_in_this_method": false}, "notes_on_the_results": {"notes": ["Within 1.5 eV of the Fermi level the density of states, per eV and atom and averaged over about 0.1 eV, is highest (1.18) at the upper end of that range. Within 1.5 eV of the Fermi level it is lowest (0.55) at the lower end of that range.", "The remaining notes are on the crystal's structure and ground state.", "The magnetic order is undecided, since the lowest states are too close to rank with confidence."]}, "run_times": {"this_property": ["Our DFT code, r²SCAN single point with density of states (18 atoms, 120 k-points, 665-point k-mesh for the density of states, spin-polarised): 5.0 min on 16 vCPUs (Intel Xeon)."]}}